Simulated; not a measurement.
{"formula": "Na3Mg2RuO6", "space_group": "C2/m", "property": "Mössbauer parameters", "of": {"nucleus": "99Ru"}, "method": {"name": "r²SCAN", "program": "dft", "known_error": "In our tests its isomer shifts missed 11 measured ones by 0.06 mm/s on average, of a range of 1.9."}, "notes": ["The parameters are for atoms at rest. Velocities are for the γ ray of 89.4 keV. The coupling is eQVzz, for the excited level's tabulated quadrupole moment Q of +231 mb (Stone, IAEA, INDC(NDS)-0833, 2021).", "The hyperfine field rests on the calculated magnetic order, leaves out its orbital and dipolar parts, which can be as large, and isn't given as a value. In our tests on two oxides, with parallel spins, it was 0.9 and 2.9 times the measured one.", "The isomer shift is against Ru metal, from the density at the nucleus by a straight line that is fitted to the measured shifts of 11 sites. Four of those are complex ions, which we calculated in salts of our own choice. We haven't compared this nucleus's calculated couplings with measured ones.", "The gradients are those of the magnetic state, whose order, uneven filling of the orbitals or slight distortion can give a site a gradient or an asymmetry that the structure's symmetry forbids.", "The gradient at Ru depends on how its open d shell is filled, which spin–orbit coupling, left out here, can change. In our tests on four salts of Fe with nearly degenerate d orbitals, the splittings were mostly 1.6 to 3 times too large.", "The remaining notes are on the crystal's structure and ground state.", "A non-collinear magnetic order, of which none was calculated, may be lower.", "r²SCAN can choose the wrong magnetic order, or give one to a crystal that really has none."], "caution": "The crystal's structure or ground state is in some doubt; see the notes after the results.", "structure": {"cell": {"a": 5.264, "b": 9.114, "c": 5.605, "beta": 108.34}, "sites": [["Na", "2a", 0, 0, 0], ["Na", "4g", 0, 0.3305, 0], ["Mg", "4h", 0, 0.1665, 0.5], ["Ru", "2d", 0, 0.5, 0.5], ["O", "4i", 0.2524, 0, 0.702], ["O", "8j", 0.2256, 0.342, 0.7032]], "relaxed_in": "r²SCAN", "starting_structure": "a calculated one, made by putting other elements into a structure from the Materials Project or the Crystallography Open Database and relaxing it with the learned potential PET-OMat"}, "values": {"sites": {"Ru": {"isomer_shift_mm_per_s": 0.06, "quadrupole_coupling_mm_per_s": 0.14, "Vzz_1e21_V_per_m2": 1.76, "asymmetry": 0.49, "Vzz_axis": "at 53° to its shortest bond (to O)", "contact_hyperfine_field_T": null}}}, "ground_state": {"method": "r²SCAN", "program": "dft", "energy_above_hull_meV_per_atom": 0, "magnetic_order": "antiferromagnetic"}, "notes_on_the_results": {"notes": ["At Ru the calculation gives a contact hyperfine field of size 49.5 T.", "By Löwdin's projections, Ru's d orbitals hold 5.97 electrons, and dxy + dx²−y² − (dxz + dyz)/2 − dz² is −0.04, with z along the axis of Vzz. These counts move charge from anions to cations, so they compare only between sites with like neighbours, and to about 0.03 electron. A positive imbalance makes Vzz more positive, but uneven p orbitals, which aren't counted, often outweigh it.", "The remaining notes are on the crystal's structure and ground state.", "Without a U, the gap in r²SCAN of a compound with moments on an open d shell can be several times too narrow.", "The ground state leaves out spin–orbit coupling, which is strong on Ru, and can change or remove the moments, and with them the order and any gap."]}, "run_times": {"this_property": ["r²SCAN single point with electric field gradients (24 atoms, 144 k-points, spin-polarised): 13 s on 16 vCPUs (Intel Xeon).", "r²SCAN single point (24 atoms, 144 k-points, spin-polarised): 23 s on 16 vCPUs (AMD EPYC).", "Together these used 9.6 vCPU-minutes."]}}